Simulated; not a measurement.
{"material": "amorphous ZnSnO₃", "defect": "interstitial Cu", "method": "These results are calculated by density functional theory, in the hybrid HSE06 unless a key names another functional. The film is modelled by 6 periodic cells, with no surface, which were chosen from 8 for a low energy and a wide gap. First the learned potential PET-MAD-S 1.6 quenched them from the melt at about 60 K/ps, with springs to keep hot anions from pairing. r²SCAN then aged each by keeping whichever of over 100 local disturbances lowered it, and r²SCAN+rVV10 relaxed it to zero stress. Plain r²SCAN then relaxed its atoms once more. Each site is a random hollow of a cell. The film only relaxes about the defect, and isn't melted or annealed with it, so an impurity that was there during growth may be bonded otherwise. The search can move the defect by a bond or more, and to another place at each charge. Our plane-wave PAW DFT code relaxed each charge at fixed volume and spin, first in r²SCAN (500 eV) from distorted starts and from the neighbouring charges' structures, and then in HSE06 (450 eV) from the best of those, at the k-point (¼, ¼, ¼), with Γ too for the band edges. Spin–orbit coupling and zero-point motion are left out. Charged cells have Kumagai and Oba's correction, and vertical levels that of Gake et al., both in our own code, with the film's dielectric constants from perturbation theory in r²SCAN, at Γ in one to three of its cells.", "known_error": "In our tests, mostly on vacancies, H and main-group guests in oxides and nitrides, a site's thermodynamic level in HSE06 moved by 0.05 eV in VASP at the same structures (root mean square), by 0.2 in a cell four times as large, and by 0.2 with 60% more starts, which moved a mean of six sites by 0.1. Most hardly moved, and a few by 1 eV or more. Those starts moved HSE06's vertical levels by 0.4 eV, and formation energies in both HSE06 and r²SCAN by 0.2, apart from two sites in Si₃N₄. Where we compared them, HSE06's gaps of such cells lay from about 1.5 eV under measured ones (SiO₂ and AlN) to about 1 over (Nb₂O₅), so whether a level near an edge is in a real film's gap isn't settled.", "check_against_measurements": "In HSE06, eleven vertical levels in amorphous oxides were 0.9 eV from measured absorption, photoemission and detrapping energies (root mean square), which misses our bar of 0.6, though an absorption also has the attraction that these leave out. The error in a change was 1.2 eV, against 2.1 for predicting none. HSE06's thermodynamic levels in two silicate glasses failed against redox potentials in melts: under 80% of pairs were in order, and changes were worse than predicting none. A melt compensates each charge and these cells don't, and the errors follow the defect's charge, by about 1 eV for each unit.", "definitions": "A level is the Fermi level at which two relaxed charges are equal in energy, whatever barrier lies between them. A vertical level keeps the atoms of its first charge, and has no attraction between electron and hole. Each method's edges are its own highest filled and lowest empty levels of the same cell with nothing added. They can be tail states, and they and the film's own traps can lie on the miscoordinated atoms that a fast quench leaves. U is the level at which a charge gains an electron less that at which it loses one. It is given only at sites where every carrier is on or beside the defect, and the spin on the Cu changes in both steps with no bond between anions made or broken, so its mean needn't be the difference of the mean levels. A carrier counts as spread if under about half of it lies in a sphere of 15 atoms' volume. So small a cell can't hold a shallow, hydrogen-like state. A state with no unpaired electron is spin-restricted. Each method has its own state of each charge, which is the lowest that it found, except that one with a spread carrier has to be 0.7 eV lower to count, and one with a carrier trapped elsewhere 0.5 eV. Charges that weren't tried can be lower, as the film itself can trap further carriers. A bond is any contact within 0.45 Å of the covalent radii's sum that no third atom bridges at over 80°. Formation energies have the Fermi level at the method's own valence edge, and exchange atoms with fcc Cu. They leave out what the glass itself gained, where undoing the defect shows a gain. If the Cu held all the change, its formal valence would be the charge. An atom's spin or share is that in its Voronoi cell.", "charges_tried": ["+3", "+2", "+1", "0", "−1"], "site": "6 of 6", "place_angstrom": [2.88, 9.88, 6.91], "the_host_cells_atoms_by_number_of_bonds_in_r2scan": {"O": {"3": 43, "4": 20}, "Sn": {"5": 6, "6": 15}, "Zn": {"4": 16, "5": 5}}, "structure_before_relaxing_made_from_the_r2scan_host": {"lattice_angstrom": [[10.931, -0.06, -0.038], [-0.057, 10.764, -0.009], [-0.039, -0.009, 11.216]], "positions_angstrom": {"O1": [8.85, 0.82, 0.41], "O2": [0.03, 9.98, 2.48], "O3": [3.78, 0.92, 6.0], "O4": [9.13, 6.54, 5.35], "O5": [6.94, 2.47, 2.72], "O6": [0.09, 7.4, 3.5], "O7": [7.5, 9.18, 10.05], "O8": [3.66, 3.14, 4.32], "O9": [6.67, 7.82, 4.94], "O10": [1.49, 5.23, 7.82], "O11": [2.49, 6.38, 4.69], "O12": [9.9, 8.09, 0.79], "O13": [5.19, 1.1, 9.05], "O14": [1.04, 8.43, 9.97], "O15": [1.39, 2.72, 6.97], "O16": [0.16, 9.62, 6.33], "O17": [8.4, 1.33, 8.66], "O18": [10.15, 7.43, 7.9], "O19": [6.67, 2.05, 6.4], "O20": [10.23, 5.59, 9.91], "O21": [7.55, 6.45, 10.49], "O22": [5.57, 5.61, 3.37], "O23": [9.93, 2.51, 2.31], "O24": [7.69, 4.59, 1.11], "O25": [5.06, 8.12, 0.39], "O26": [9.46, 3.15, 10.82], "O27": [7.79, 9.44, 2.19], "O28": [5.07, 5.14, 11.92], "O29": [5.25, 8.93, 8.5], "O30": [4.6, 8.67, 2.99], "O31": [5.09, 5.97, 9.47], "O32": [0.3, 4.28, 4.61], "O33": [3.5, 3.14, 10.13], "O34": [3.05, 5.8, 2.16], "O35": [7.09, 6.81, 7.83], "O36": [1.99, 7.91, 7.73], "O37": [4.65, 6.7, 6.61], "O38": [9.16, 1.73, 5.3], "O39": [0.8, 2.66, 9.71], "O40": [2.32, 9.14, 4.65], "O41": [3.38, 0.27, -0.01], "O42": [0.52, 0.4, 0.07], "O43": [6.07, 10.71, 4.37], "O44": [2.33, 0.14, 8.51], "O45": [4.39, 9.18, 6.18], "O46": [8.46, 4.35, 4.12], "O47": [1.25, 1.35, 3.98], "O48": [6.56, 2.66, 10.96], "O49": [4.16, 3.8, 7.36], "O50": [7.84, 9.45, 6.82], "O51": [10.45, 5.29, 1.55], "O52": [6.58, 4.74, 5.91], "O53": [3.79, 0.43, 2.8], "O54": [4.28, 2.77, 1.44], "O55": [10.21, 10.38, 8.95], "O56": [8.44, 6.71, 2.8], "O57": [9.21, 9.49, 4.53], "O58": [6.89, 4.1, 8.69], "O59": [9.34, 4.28, 7.21], "O60": [1.84, 5.34, 10.55], "O61": [5.78, 0.16, 0.94], "O62": [2.3, 8.64, 1.45], "O63": [1.64, 3.3, 1.23], "Sn64": [4.01, 10.29, 4.56], "Sn65": [5.57, 5.25, 7.63], "Sn66": [2.43, 3.54, 8.43], "Sn67": [6.09, 7.77, 9.91], "Sn68": [9.93, 1.39, 9.9], "Sn69": [8.26, 2.65, 1.21], "Sn70": [8.15, 3.34, 5.93], "Sn71": [9.49, 8.31, 6.16], "Sn72": [0.61, 9.2, 0.56], "Sn73": [0.19, 4.24, 11.27], "Sn74": [0.83, 6.62, 9.08], "Sn75": [0.87, 9.58, 8.2], "Sn76": [7.26, 6.0, 4.41], "Sn77": [6.1, 8.25, 6.81], "Sn78": [6.52, 4.71, 10.6], "Sn79": [9.45, 8.53, 2.76], "Sn80": [2.96, 7.67, 6.04], "Sn81": [4.05, 9.67, 1.27], "Sn82": [3.22, 4.43, 0.62], "Sn83": [4.84, 1.62, 10.95], "Sn84": [10.13, 5.52, 3.56], "Zn85": [8.95, 6.29, 0.67], "Zn86": [6.49, 8.99, 3.42], "Zn87": [2.28, 2.12, 5.45], "Zn88": [10.54, 2.41, 4.13], "Zn89": [4.13, 10.63, 7.94], "Zn90": [0.66, 10.25, 4.46], "Zn91": [6.7, 2.13, 8.45], "Zn92": [7.51, 10.12, 0.45], "Zn93": [8.22, 10.15, 8.62], "Zn94": [5.88, 4.02, 2.28], "Zn95": [1.99, 7.36, 3.0], "Zn96": [-0.34, 0.94, 1.79], "Zn97": [8.82, 5.83, 8.37], "Zn98": [3.6, 5.01, 3.98], "Zn99": [4.89, 2.59, 5.84], "Zn100": [4.8, 6.81, 1.9], "Zn101": [5.79, 1.03, 2.75], "Zn102": [7.88, 0.27, 5.33], "Zn103": [1.96, 1.11, 10.2], "Zn104": [0.22, 4.29, 6.56], "Zn105": [2.72, 2.17, 2.69], "Cu106": [2.88, 9.88, 6.91]}}, "gap_in_hse06_ev": 2.66, "gap_in_r2scan_ev": 1.42, "levels": [{"charges": "+3/+2", "above_valence_edge_in_hse06_ev": 0.36, "below_conduction_edge_in_hse06_ev": 2.3, "above_valence_edge_in_r2scan_ev": 0.16}, {"charges": "+2/+1", "above_valence_edge_in_hse06_ev": 2.49, "below_conduction_edge_in_hse06_ev": 0.17, "above_valence_edge_in_r2scan_ev": 1.49}, {"charges": "+1/0", "above_valence_edge_in_hse06_ev": null, "below_conduction_edge_in_hse06_ev": null, "notes_on_hse06": ["Here there is no value, as a carrier is spread over the cell at charge 0."]}, {"charges": "0/−1", "above_valence_edge_in_hse06_ev": null, "below_conduction_edge_in_hse06_ev": null, "notes_on_hse06": ["Here there is no value, as a carrier is spread over the cell at charge 0 and −1."]}], "vertical_levels": [{"from_charge": "+3", "to_charge": "+2", "above_valence_edge_in_hse06_ev": 1.37, "below_conduction_edge_in_hse06_ev": 1.29}, {"from_charge": "+2", "to_charge": "+3", "above_valence_edge_in_hse06_ev": -0.46, "below_conduction_edge_in_hse06_ev": 3.12, "notes_on_hse06": ["Here it lies within the valence band."]}, {"from_charge": "+1", "to_charge": "+2", "above_valence_edge_in_hse06_ev": 0.53, "below_conduction_edge_in_hse06_ev": 2.13}], "u_by_charge_in_hse06_ev": {"+2": 2.13}, "states_in_hse06": [{"charge": "+3", "unpaired_electrons": 2, "carriers": "on or beside the defect", "lowest_of_the_charges_tried_at_fermi_levels": "below 0.36 eV", "formation_energy_in_r2scan_ev": -2.73, "correction_included_in_hse06_ev": 1.27, "bonds_of_the_added_Cu": "O at 1.79, O at 1.84, O at 1.85, O at 1.97 Å", "atoms_with_most_spin": [{"atom": "Cu106", "spin": 1.02}, {"atom": "O16", "spin": 0.36, "from_the_added_atom_angstrom": 1.8, "bonds": "Cu at 1.79, Sn at 2.04, Zn at 2.06 Å"}, {"atom": "O3", "spin": 0.2, "from_the_added_atom_angstrom": 1.9, "bonds": "Cu at 1.85, Zn at 2.01, Sn at 2.05 Å"}, {"atom": "O15", "spin": 0.18, "from_the_added_atom_angstrom": 1.8, "bonds": "Cu at 1.84, Zn at 1.99, Sn at 2.01 Å"}], "other_minima": [{"uncorrected_energy_over_this_in_hse06_ev": 0.0, "unpaired_electrons": 0}, {"uncorrected_energy_over_this_in_hse06_ev": 0.08, "unpaired_electrons": 0}], "unpaired_electrons_tried_in_either_method": [0, 2], "starts": {"HSE06": 4, "r²SCAN": 24}, "largest_force_ev_per_angstrom": 0.042, "relaxed_positions_of_atoms_that_moved_over_0.15_angstrom": {"O3": [3.55, 1.01, 5.5], "O4": [9.12, 6.38, 5.76], "O6": [0.11, 6.96, 3.27], "O8": [3.67, 3.47, 4.38], "O9": [6.99, 7.89, 5.1], "O10": [1.25, 5.39, 7.48], "O11": [2.5, 6.1, 4.82], "O12": [9.94, 8.33, 0.69], "O15": [1.83, 2.85, 6.74], "O16": [0.76, 10.55, 6.34], "O18": [10.4, 8.06, 7.67], "O19": [6.46, 2.09, 6.42], "O20": [10.22, 5.81, 9.57], "O22": [5.77, 5.76, 3.34], "O23": [9.94, 2.95, 2.34], "O26": [9.37, 3.25, 10.68], "O27": [7.97, 9.36, 2.36], "O28": [5.04, 4.94, 11.97], "O32": [0.15, 4.27, 4.56], "O33": [3.31, 3.02, 10.13], "O36": [2.08, 8.05, 7.7], "O38": [8.95, 1.66, 5.28], "O39": [0.67, 2.81, 9.43], "O40": [2.28, 8.9, 4.51], "O41": [3.49, 0.04, -0.3], "O42": [0.66, 0.67, 0.13], "O44": [2.29, 0.28, 8.42], "O47": [1.13, 1.46, 3.64], "O49": [4.11, 3.96, 7.48], "O50": [7.68, 9.59, 6.88], "O51": [10.46, 5.47, 1.04], "O53": [3.81, 0.29, 2.73], "O54": [4.04, 2.59, 1.45], "O55": [10.21, 10.49, 9.06], "O56": [8.54, 6.62, 2.94], "O57": [9.79, 9.22, 4.65], "O59": [9.25, 4.08, 7.24], "O60": [1.9, 5.29, 10.06], "O63": [1.39, 3.45, 0.95], "Sn64": [3.98, 10.09, 4.43], "Sn66": [2.31, 3.84, 8.43], "Sn71": [9.09, 8.27, 6.18], "Sn72": [0.67, 9.45, 0.56], "Sn73": [0.13, 4.35, 10.83], "Sn74": [0.92, 6.8, 8.89], "Sn76": [7.42, 6.0, 4.52], "Sn79": [9.67, 8.38, 2.76], "Sn82": [3.18, 4.27, 0.65], "Sn84": [10.03, 5.1, 2.96], "Zn85": [9.29, 6.69, 0.05], "Zn87": [1.99, 4.12, 5.21], "Zn88": [10.42, 2.27, 4.24], "Zn89": [4.05, 10.34, 8.89], "Zn90": [0.68, 10.26, 4.3], "Zn92": [7.72, 10.04, 0.59], "Zn94": [6.15, 4.11, 2.37], "Zn95": [1.93, 7.27, 2.83], "Zn96": [0.51, 1.75, 1.79], "Zn97": [8.54, 5.46, 8.43], "Zn98": [3.98, 5.3, 3.87], "Zn99": [4.61, 2.65, 5.95], "Zn100": [4.86, 6.74, 1.74], "Zn101": [5.93, 0.87, 2.76], "Zn102": [7.46, 0.47, 5.62], "Zn103": [2.03, 1.37, 10.19], "Zn104": [-0.36, 5.12, 6.28], "Zn105": [3.01, 2.04, 3.23], "Cu106": [2.01, 11.8, 6.6]}}, {"charge": "+2", "unpaired_electrons": 1, "carriers": "on or beside the defect", "lowest_of_the_charges_tried_at_fermi_levels": "above 0.36 eV and below 2.49 eV", "formation_energy_in_r2scan_ev": -2.57, "correction_included_in_hse06_ev": 0.61, "bonds_of_the_added_Cu": "O at 1.83, O at 1.85, O at 1.95, O at 2.19 Å", "atoms_with_most_spin": [{"atom": "Cu106", "spin": 0.76}], "other_minima": [{"uncorrected_energy_over_this_in_hse06_ev": 0.1, "unpaired_electrons": 1}, {"uncorrected_energy_over_this_in_hse06_ev": 0.25, "unpaired_electrons": 1}], "unpaired_electrons_tried_in_either_method": [1], "starts": {"HSE06": 4, "r²SCAN": 19}, "largest_force_ev_per_angstrom": 0.019, "relaxed_positions_of_atoms_that_moved_over_0.15_angstrom": {"O2": [0.16, 9.86, 2.48], "O3": [3.5, 1.01, 5.34], "O4": [9.12, 6.39, 5.79], "O6": [0.12, 6.95, 3.28], "O8": [3.68, 3.5, 4.41], "O9": [6.98, 7.89, 5.1], "O10": [1.23, 5.42, 7.5], "O11": [2.5, 6.09, 4.88], "O12": [9.96, 8.33, 0.69], "O14": [1.03, 8.58, 9.94], "O15": [1.82, 2.94, 6.78], "O16": [0.86, 10.37, 6.26], "O18": [10.41, 8.08, 7.69], "O19": [6.45, 2.09, 6.43], "O20": [10.2, 5.82, 9.57], "O22": [5.77, 5.75, 3.35], "O23": [9.93, 2.97, 2.34], "O26": [9.36, 3.26, 10.69], "O27": [7.99, 9.34, 2.32], "O28": [5.03, 4.97, 11.98], "O30": [4.73, 8.58, 2.94], "O32": [0.15, 4.27, 4.57], "O33": [3.3, 3.04, 10.17], "O35": [7.05, 6.96, 7.89], "O36": [2.12, 8.05, 7.74], "O38": [8.94, 1.67, 5.29], "O39": [0.65, 2.83, 9.46], "O40": [2.35, 8.81, 4.43], "O41": [3.5, 0.06, -0.26], "O42": [0.65, 0.68, 0.15], "O44": [2.28, 0.31, 8.51], "O47": [1.1, 1.46, 3.63], "O49": [4.12, 3.95, 7.52], "O50": [7.7, 9.6, 6.88], "O51": [10.44, 5.48, 1.04], "O53": [3.82, 0.27, 2.69], "O54": [4.08, 2.61, 1.5], "O55": [10.23, 10.52, 9.02], "O56": [8.55, 6.61, 2.96], "O57": [9.72, 9.22, 4.62], "O59": [9.24, 4.07, 7.25], "O60": [1.88, 5.31, 10.07], "O63": [1.37, 3.48, 0.98], "Sn64": [3.99, 10.07, 4.41], "Sn66": [2.31, 3.86, 8.46], "Sn70": [8.0, 3.29, 5.94], "Sn71": [9.13, 8.28, 6.19], "Sn72": [0.7, 9.45, 0.56], "Sn73": [0.12, 4.36, 10.84], "Sn74": [0.9, 6.83, 8.9], "Sn76": [7.42, 6.01, 4.54], "Sn77": [5.98, 8.34, 6.83], "Sn79": [9.68, 8.36, 2.75], "Sn82": [3.18, 4.26, 0.71], "Sn84": [10.04, 5.09, 2.97], "Zn85": [9.29, 6.71, 0.05], "Zn87": [1.99, 4.16, 5.26], "Zn88": [10.41, 2.28, 4.24], "Zn89": [4.01, 10.37, 8.86], "Zn92": [7.71, 10.06, 0.58], "Zn94": [6.12, 4.09, 2.38], "Zn96": [0.53, 1.78, 1.79], "Zn97": [8.54, 5.46, 8.44], "Zn98": [3.98, 5.32, 3.9], "Zn99": [4.56, 2.59, 5.98], "Zn100": [4.86, 6.76, 1.76], "Zn101": [5.89, 0.9, 2.75], "Zn102": [7.45, 0.47, 5.61], "Zn103": [2.03, 1.35, 10.18], "Zn104": [-0.36, 5.12, 6.3], "Zn105": [3.01, 1.97, 3.39], "Cu106": [1.89, 11.89, 6.5]}}, {"charge": "+1", "unpaired_electrons": 0, "carriers": "on or beside the defect", "lowest_of_the_charges_tried_at_fermi_levels": "above 2.49 eV", "formation_energy_in_r2scan_ev": -1.08, "correction_included_in_hse06_ev": 0.33, "bonds_of_the_added_Cu": "O at 2.01, O at 2.10, O at 2.19 Å", "other_minima": [{"uncorrected_energy_over_this_in_hse06_ev": 0.44, "unpaired_electrons": 0}], "unpaired_electrons_tried_in_either_method": [0, 2], "starts": {"HSE06": 3, "r²SCAN": 21}, "largest_force_ev_per_angstrom": 0.029, "relaxed_positions_of_atoms_that_moved_over_0.15_angstrom": {"O3": [3.65, 0.99, 5.94], "O13": [5.34, 1.03, 9.05], "O15": [1.2, 2.71, 6.98], "O16": [0.02, 9.77, 6.53], "O17": [8.67, 1.34, 8.49], "O38": [9.1, 1.82, 5.49], "O40": [2.24, 9.23, 4.75], "O47": [1.08, 1.34, 3.96], "O55": [10.24, 10.24, 9.21], "O57": [9.45, 9.44, 4.51], "O60": [1.92, 5.24, 10.46], "Sn68": [10.0, 1.3, 10.04], "Sn70": [8.05, 3.5, 5.98], "Zn85": [9.05, 6.27, 0.56], "Zn88": [10.38, 2.45, 4.17], "Zn89": [4.13, 10.54, 8.13], "Zn90": [0.52, 10.21, 4.53], "Zn91": [6.85, 2.1, 8.52], "Zn94": [6.06, 4.1, 2.24], "Zn96": [0.16, 1.08, 2.02], "Zn102": [7.61, 0.5, 5.56], "Zn104": [0.15, 4.5, 6.51], "Zn105": [2.85, 2.26, 2.69], "Cu106": [-0.65, 12.63, 7.33]}}, {"charge": "0", "unpaired_electrons": 1, "carriers": "some spread over the cell", "bonds_of_the_added_Cu": "O at 2.01, O at 2.09, O at 2.18 Å", "atoms_with_most_spin": [{"atom": "Sn66", "spin": 0.06, "from_the_added_atom_angstrom": 3.6, "bonds": "O at 2.02, O at 2.05, O at 2.06, O at 2.10, O at 2.15 Å"}], "unpaired_electrons_tried_in_either_method": [1], "starts": {"HSE06": 3, "r²SCAN": 18}, "largest_force_ev_per_angstrom": 0.019, "relaxed_positions_of_atoms_that_moved_over_0.15_angstrom": {"O3": [3.65, 0.98, 5.94], "O13": [5.34, 1.04, 9.05], "O15": [1.17, 2.68, 6.96], "O16": [0.03, 9.77, 6.52], "O17": [8.65, 1.34, 8.49], "O38": [9.11, 1.82, 5.48], "O40": [2.24, 9.23, 4.74], "O47": [1.08, 1.34, 3.95], "O55": [10.23, 10.23, 9.21], "O57": [9.43, 9.44, 4.52], "Sn68": [10.0, 1.31, 10.03], "Sn70": [8.06, 3.49, 5.97], "Zn88": [10.39, 2.46, 4.17], "Zn89": [4.13, 10.55, 8.12], "Zn90": [0.52, 10.21, 4.53], "Zn91": [6.84, 2.1, 8.52], "Zn94": [6.04, 4.09, 2.24], "Zn96": [0.18, 1.09, 2.02], "Zn102": [7.61, 0.49, 5.56], "Zn104": [0.16, 4.49, 6.53], "Zn105": [2.84, 2.26, 2.69], "Cu106": [-0.67, 12.6, 7.32]}}, {"charge": "−1", "unpaired_electrons": 0, "carriers": "some spread over the cell", "bonds_of_the_added_Cu": "O at 2.01, O at 2.08, O at 2.17 Å", "other_minima": [{"uncorrected_energy_over_this_in_hse06_ev": 0.25, "unpaired_electrons": 0}], "unpaired_electrons_tried_in_either_method": [0], "starts": {"HSE06": 4, "r²SCAN": 20}, "largest_force_ev_per_angstrom": 0.023, "relaxed_positions_of_atoms_that_moved_over_0.15_angstrom": {"O3": [3.65, 0.98, 5.94], "O13": [5.33, 1.04, 9.06], "O15": [1.12, 2.66, 6.94], "O16": [0.04, 9.77, 6.51], "O17": [8.64, 1.33, 8.49], "O38": [9.11, 1.81, 5.46], "O47": [1.09, 1.34, 3.94], "O55": [10.22, 10.23, 9.21], "O57": [9.42, 9.45, 4.52], "Sn68": [9.99, 1.32, 10.03], "Sn70": [8.07, 3.49, 5.96], "Zn88": [10.41, 2.47, 4.17], "Zn89": [4.13, 10.56, 8.12], "Zn90": [0.52, 10.21, 4.53], "Zn94": [6.02, 4.08, 2.25], "Zn96": [0.2, 1.1, 2.01], "Zn102": [7.61, 0.49, 5.55], "Zn104": [0.17, 4.49, 6.53], "Cu106": [-0.71, 12.57, 7.31]}}]}